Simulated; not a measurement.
{"material": "amorphous SiO₂/largely crystalline HfO₂ with an oxide layer of 75% Ac and 25% Pm", "family": "dipole layers between amorphous silica and largely crystalline hafnia", "design": {"dopant": "Ac", "codopant": "Pm", "share": 25}, "added_cations_1e14_per_cm2": {"Ac": 5.44, "Pm": 1.81}, "method": "Learned potentials made this structure. NEP89 quenched the two films, and PET-MAD relaxed them, and then, with every mass set to 25 u, melted the middle of the stack at 5000 K, held it at 3200 K for 4.5 ps, cooled it to 1400 K in 9 ps and then to 100 K, and relaxed it. r²SCAN in our DFT code at 500 eV (PAW, Γ point, dipole correction) then relaxed it for up to 12 steps, towards 0.12 eV/Å. Atoms tagged 0 stayed where the potentials put them, and those tagged 2 moved as one body. The undoped stacks' and crystalline oxides' values were calculated beforehand in our DFT code, with the same PAW files. A threshold shift is the vacuum step of a blank, which is the same stack with a layer of HfO₂, less this stack's. The learned potential is poor for open 4f shells, so it melted La in place of Pm, and only the DFT relaxation tells the two apart. There Pm is trivalent, with its 4f electrons held in the core, so their levels are left out of the gap.", "check_against_measurements": "This method missed its check: for six elements, differences between mean shifts were 0.32 V off, where 0.25 was allowed and predicting no change gives 0.44. That supports a large change's direction, and not its size. The other quantities are unchecked. No measured shift was compared for Ac. No measured shift was compared for Pm.", "limits": "There is no silicon channel, gate metal or fixed charge, and the layer was put at the interface by hand. The potentials have no explicit long-range electrostatics. PET-MAD's energies favour large dipoles more than r²SCAN's do, so it probably exaggerates differences between layers. The slab's free faces can set its gap. The melt's height is fixed by an assumed volume for each oxide, which the added thickness mostly repeats.", "note": "This is one small glass. Its step scatters from glass to glass by 0.6 to 1.2 V, depending on the layer, so only the mean of many is a prediction. A state's shares are as our DFT code divides it among the atoms, and another division would give other shares.", "caution": "Some of these results are doubtful; see the notes after them.", "zero_of_the_shifts": "The blank only adds HfO₂ to HfO₂, which should shift nothing, yet its vacuum step lies 0.26 ± 0.05 V from that of the stack with no layer, for an unknown cause. So the zero of these shifts is unsure by about that much, and those from the blank were mostly more negative than the measured ones.", "threshold_shift_of_all_cells_V": {"mean": -0.536, "standard_error": 0.059, "cells": 127, "mean_from_the_stack_with_no_layer": -0.267}, "r2SCAN": {"vacuum_step_hafnia_less_silica_eV": -1.227, "slab_gap_eV": 4.026, "highest_filled_state_shares": {"O": 0.94, "Si": 0.0, "Hf": 0.02, "Ac": 0.03, "Pm": 0.01}, "lowest_empty_state_shares": {"O": 0.51, "Si": 0.02, "Hf": 0.26, "Ac": 0.09, "Pm": 0.13}, "threshold_shift_V": 0.2, "largest_force_left_eV_per_angstrom": 0.103, "dopants": {"Ac": {"effective_coordination_number": 5.21, "oxygen_bond_angstrom": 2.517, "share_of_its_oxygens_on_Si": 0.35, "share_of_its_oxygens_on_Hf": 0.58}, "Pm": {"effective_coordination_number": 5.01, "oxygen_bond_angstrom": 2.363, "share_of_its_oxygens_on_Si": 0.36, "share_of_its_oxygens_on_Hf": 0.64}}, "Si_O_Si_bridges": 43, "oxygens_on_one_Si": 9, "O_O_bonds": 0}, "structure_from_the_learned_potentials": {"cell_angstrom": [10.5, 10.5, 30.0], "elements": "O Si O Si O O O O O O Si O Si O O O O Si O Si O O O Si O O Si O O O O Si Si Si O O Si O Si O O O O O O O Si Si Si O Si O Si Si O Si O O O O Si O Si Si O O O O O O Si O O Hf O O O O O O O Hf O O Hf O O Hf Hf Hf Hf O O O O O Hf O O O O O Hf O Hf Hf Hf O Hf O Hf Hf O O O Hf O Hf Hf O O O O Hf O O O O O O Hf O O Hf O O Hf O O Hf Hf O O O O O Ac O Ac O O O O Ac O O Ac Ac O Pm O Pm Ac O", "tags": "10001100010110110101101110011001111100011100111000100111100001000000010011211212221112221112221121211221212112211211211221221222211222112112221111111111111111111111", "positions_angstrom": [[1.336, 2.783, 10.537], [8.499, 0.38, 6.597], [6.005, 5.307, 8.19], [9.253, 5.872, 7.132], [9.416, 3.656, 11.229], [7.098, 3.817, 10.018], [2.183, 1.842, 8.378], [8.112, 10.235, 8.04], [0.698, 2.908, 6.458], [8.03, 0.228, 11.836], [9.8, 2.844, 7.305], [0.419, 6.613, 10.558], [0.981, 1.659, 9.428], [5.594, 0.103, 7.571], [2.525, 6.747, 12.405], [1.158, 9.128, 12.31], [1.512, 9.627, 8.047], [8.563, 9.177, 11.988], [10.091, 1.973, 8.641], [9.427, 7.035, 10.013], [4.515, 3.989, 10.098], [7.318, 10.379, 5.585], [6.5, 1.011, 9.892], [3.996, 7.2, 12.834], [5.958, 2.087, 12.289], [7.854, 5.862, 6.3], [1.434, 7.113, 6.283], [3.107, 0.198, 11.66], [2.61, 8.668, 10.034], [1.994, 0.681, 6.017], [9.397, 4.352, 7.671], [4.029, 10.241, 12.928], [1.862, 9.759, 11.051], [0.407, 3.355, 11.742], [6.345, 4.293, 16.163], [6.301, 8.993, 9.639], [5.011, 2.874, 6.382], [5.503, 6.865, 6.082], [4.252, 7.87, 6.09], [9.229, 8.565, 10.626], [5.505, 10.053, 11.948], [0.896, 0.277, 10.243], [9.069, 6.907, 8.396], [4.816, 9.271, 5.374], [3.861, 8.717, 13.518], [4.807, 7.488, 11.422], [8.004, 4.503, 11.177], [2.5, 8.381, 8.438], [2.096, 2.129, 6.773], [8.59, 2.023, 6.575], [5.926, 8.572, 11.138], [5.71, 4.23, 5.801], [5.738, 3.947, 9.066], [0.995, 6.274, 12.071], [8.368, 6.049, 10.738], [6.581, 0.902, 11.502], [10.481, 6.612, 13.253], [1.685, 7.072, 7.902], [0.053, 6.23, 6.164], [9.991, 10.393, 6.291], [1.025, 9.971, 6.516], [7.47, 4.643, 12.686], [6.66, 10.376, 8.753], [6.28, 5.552, 6.588], [3.852, 8.416, 7.557], [5.303, 1.534, 5.5], [3.381, 3.003, 6.348], [5.571, 2.79, 7.927], [1.128, 8.597, 5.688], [1.305, 4.664, 12.094], [5.718, 0.02, 5.948], [2.946, 6.941, 5.597], [0.631, 5.0, 20.772], [6.609, 9.008, 20.329], [6.416, 9.198, 22.806], [4.556, 5.254, 20.979], [10.15, 0.356, 18.834], [6.413, 3.951, 22.807], [3.287, 6.596, 16.21], [8.166, 3.625, 24.618], [8.166, 8.876, 24.619], [4.664, 5.065, 23.101], [3.935, 0.8, 14.081], [7.915, 10.486, 21.009], [8.252, 7.426, 17.238], [9.914, 9.199, 22.803], [1.172, 1.183, 24.566], [8.164, 10.314, 23.093], [0.862, 9.153, 19.17], [3.081, 7.188, 20.654], [8.346, 0.539, 18.049], [9.918, 1.224, 22.612], [4.666, 1.183, 24.565], [2.912, 3.952, 22.808], [7.944, 2.423, 19.447], [1.422, 0.228, 20.69], [4.666, 10.313, 23.094], [3.349, 0.505, 17.987], [1.163, 3.623, 24.626], [6.962, 7.05, 15.816], [8.735, 5.304, 17.877], [6.415, 6.475, 22.616], [2.914, 7.729, 24.198], [6.552, 0.077, 18.91], [2.914, 2.476, 24.193], [4.573, 5.098, 15.616], [9.915, 2.478, 24.194], [4.788, 6.16, 13.75], [3.869, 4.122, 19.279], [1.16, 8.876, 24.62], [1.165, 5.063, 23.1], [9.811, 6.546, 20.559], [2.329, 2.746, 19.617], [2.917, 1.229, 22.606], [0.698, 3.531, 16.148], [3.266, 0.808, 19.932], [4.66, 3.623, 24.622], [6.451, 6.103, 20.384], [7.414, 3.887, 17.762], [9.918, 3.948, 22.807], [8.158, 1.186, 24.563], [8.447, 9.423, 16.979], [1.171, 6.435, 24.57], [1.163, 10.315, 23.093], [5.985, 4.661, 18.971], [2.919, 6.479, 22.613], [2.913, 9.203, 22.811], [9.914, 6.475, 22.616], [8.166, 6.435, 24.571], [9.968, 7.585, 18.777], [6.5, 1.495, 20.523], [6.413, 1.225, 22.607], [4.666, 8.872, 24.619], [6.416, 7.727, 24.198], [6.673, 7.549, 18.74], [8.194, 5.144, 20.947], [9.915, 7.731, 24.195], [1.049, 7.778, 20.74], [4.811, 2.369, 19.937], [6.413, 2.478, 24.191], [8.167, 5.065, 23.098], [4.665, 6.432, 24.575], [4.95, 10.463, 20.939], [8.202, 2.128, 16.863], [2.983, 8.952, 19.561], [1.591, 8.618, 17.342], [0.043, 2.461, 20.424], [3.674, 3.736, 14.558], [9.687, 2.225, 14.877], [7.198, 8.199, 12.062], [9.088, 9.006, 13.478], [0.713, 0.62, 15.378], [9.804, 7.017, 15.902], [3.853, 3.246, 12.17], [5.058, 7.743, 20.708], [3.692, 4.026, 17.29], [2.68, 1.972, 16.058], [1.0, 5.72, 17.11], [2.924, 6.061, 19.043], [3.828, 8.494, 17.453], [0.514, 2.382, 12.988], [8.076, 6.544, 13.92], [0.655, 8.824, 14.632], [8.0, 7.677, 20.858]]}, "structure_after_r2SCAN": {"cell_angstrom": [10.5, 10.5, 30.0], "elements": "O Si O Si O O O O O O Si O Si O O O O Si O Si O O O Si O O Si O O O O Si Si Si O O Si O Si O O O O O O O Si Si Si O Si O Si Si O Si O O O O Si O Si Si O O O O O O Si O O Hf O O O O O O O Hf O O Hf O O Hf Hf Hf Hf O O O O O Hf O O O O O Hf O Hf Hf Hf O Hf O Hf Hf O O O Hf O Hf Hf O O O O Hf O O O O O O Hf O O Hf O O Hf O O Hf Hf O O O O O Ac O Ac O O O O Ac O O Ac Ac O Pm O Pm Ac O", "tags": "10001100010110110101101110011001111100011100111000100111100001000000010011211212221112221112221121211221212112211211211221221222211222112112221111111111111111111111", "positions_angstrom": [[1.406, 2.654, 10.563], [8.499, 0.38, 6.597], [6.005, 5.307, 8.19], [9.253, 5.872, 7.132], [9.497, 3.523, 11.064], [7.108, 3.755, 9.993], [2.183, 1.842, 8.378], [8.112, 10.235, 8.04], [0.698, 2.908, 6.458], [7.946, 0.11, 11.832], [9.8, 2.844, 7.305], [0.364, 6.601, 10.502], [0.972, 1.609, 9.415], [5.594, 0.103, 7.571], [2.356, 6.823, 12.376], [0.931, 9.095, 12.244], [1.512, 9.627, 8.047], [8.363, 9.026, 11.922], [10.091, 1.973, 8.641], [9.365, 6.972, 10.009], [4.506, 4.032, 10.052], [7.318, 10.379, 5.585], [6.5, 1.004, 9.886], [3.887, 7.135, 12.64], [5.989, 2.017, 12.328], [7.854, 5.862, 6.3], [1.434, 7.113, 6.283], [2.975, 0.108, 11.601], [2.513, 8.623, 10.03], [1.994, 0.681, 6.017], [9.397, 4.352, 7.671], [3.934, 10.159, 12.841], [1.71, 9.695, 11.022], [0.457, 3.304, 11.714], [5.962, 3.824, 15.844], [6.233, 8.977, 9.532], [5.011, 2.874, 6.382], [5.503, 6.865, 6.082], [4.252, 7.87, 6.09], [9.082, 8.488, 10.573], [5.388, 10.019, 11.813], [0.78, 0.215, 10.176], [9.069, 6.907, 8.396], [4.816, 9.271, 5.374], [3.876, 8.627, 13.39], [4.595, 7.472, 11.178], [8.086, 4.354, 11.133], [2.5, 8.381, 8.438], [2.096, 2.129, 6.773], [8.59, 2.023, 6.575], [5.749, 8.53, 10.987], [5.71, 4.23, 5.801], [5.738, 3.947, 9.066], [0.899, 6.222, 12.016], [8.353, 5.94, 10.755], [6.522, 0.834, 11.491], [10.328, 6.441, 13.171], [1.685, 7.072, 7.902], [0.053, 6.23, 6.164], [9.991, 10.393, 6.291], [1.025, 9.971, 6.516], [7.711, 4.365, 12.699], [6.66, 10.376, 8.753], [6.28, 5.552, 6.588], [3.852, 8.416, 7.557], [5.303, 1.534, 5.5], [3.381, 3.003, 6.348], [5.571, 2.79, 7.927], [1.128, 8.597, 5.688], [1.321, 4.65, 11.935], [5.718, 0.02, 5.948], [2.946, 6.941, 5.597], [0.008, 4.586, 20.302], [5.928, 8.629, 19.817], [5.771, 8.778, 22.285], [3.943, 4.846, 20.499], [9.505, -0.073, 18.333], [5.768, 3.531, 22.286], [3.146, 6.544, 15.869], [7.521, 3.205, 24.097], [7.521, 8.456, 24.098], [4.019, 4.645, 22.58], [3.819, 0.741, 13.963], [7.266, 10.066, 20.503], [7.648, 7.059, 16.899], [9.269, 8.779, 22.281], [0.527, 0.762, 24.045], [7.519, 9.894, 22.572], [0.254, 8.798, 18.72], [2.42, 6.847, 20.188], [7.737, 0.168, 17.534], [9.273, 0.804, 22.09], [4.021, 0.762, 24.044], [2.267, 3.532, 22.287], [7.346, 2.021, 19.02], [0.772, -0.132, 20.213], [4.021, 9.892, 22.572], [2.832, 0.145, 17.495], [0.518, 3.202, 24.105], [6.398, 6.441, 15.475], [8.066, 5.12, 17.872], [5.77, 6.055, 22.095], [2.269, 7.308, 23.676], [5.903, -0.27, 18.405], [2.269, 2.056, 23.672], [4.436, 5.059, 15.306], [9.27, 2.058, 23.673], [4.71, 5.994, 13.377], [3.242, 3.76, 18.817], [0.515, 8.456, 24.099], [0.52, 4.643, 22.579], [9.155, 6.08, 19.965], [1.709, 2.339, 19.018], [2.272, 0.809, 22.084], [0.121, 3.445, 15.809], [2.64, 0.458, 19.429], [4.016, 3.203, 24.1], [5.803, 5.719, 19.887], [6.939, 3.535, 17.471], [9.273, 3.528, 22.286], [7.513, 0.766, 24.042], [7.686, 9.043, 16.497], [0.526, 6.015, 24.048], [0.518, 9.895, 22.571], [5.373, 4.243, 18.527], [2.274, 6.058, 22.092], [2.268, 8.783, 22.29], [9.269, 6.054, 22.095], [7.522, 6.014, 24.05], [9.342, 7.342, 18.312], [5.854, 1.101, 20.021], [5.768, 0.805, 22.086], [4.021, 8.452, 24.098], [5.771, 7.306, 23.677], [5.805, 7.293, 18.186], [7.522, 4.721, 20.497], [9.27, 7.311, 23.674], [0.402, 7.381, 20.253], [4.163, 1.991, 19.512], [5.768, 2.057, 23.67], [7.522, 4.644, 22.577], [4.02, 6.012, 24.054], [4.318, 10.071, 20.431], [7.788, 1.835, 16.474], [2.384, 8.641, 19.167], [1.107, 8.247, 16.95], [-0.588, 2.05, 19.911], [3.372, 3.785, 14.254], [9.083, 2.24, 14.413], [6.984, 8.068, 11.901], [8.751, 8.714, 13.415], [0.088, 0.541, 15.079], [9.154, 6.704, 15.58], [3.754, 3.114, 12.052], [4.41, 7.35, 20.28], [3.186, 3.89, 16.861], [2.12, 1.939, 15.583], [0.794, 5.586, 16.526], [2.246, 5.656, 18.652], [3.469, 8.364, 17.175], [0.554, 2.422, 13.02], [7.86, 6.428, 13.687], [0.296, 8.764, 14.566], [7.328, 7.237, 20.216]]}, "notes_on_the_results": {"known_limit": "Where our DFT code holds a lanthanide's 4f shell in the core, it uses pslibrary's PAW files with an added f projector. That projector was set by agreement with VASP, so a repeat in VASP isn't wholly independent. "}, "run_times": ["melt and quench of 2 cells with the learned potential PET-MAD, 64 runs (164 atoms): 2,032 to 6,404 s each on 4 vCPUs (AMD EPYC, Intel Xeon).", "r²SCAN relaxation in our DFT code, 127 runs (164 atoms): 385 to 2,608 s each on 16 vCPUs (AMD EPYC, Intel Xeon).", "HSE06 single point in our DFT code, 4 runs (164 atoms): 927 to 1,540 s each on 16 vCPUs (AMD EPYC)."]}